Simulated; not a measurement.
{"title": "A matched pair for the selective deposition of HfO₂: Hf(NMe₂)₄, with pyridine as the inhibitor, on W(110) and on Si₃N₄", "precursor": "Hf(NMe₂)₄ [tetrakis(dimethylamido)hafnium]", "inhibitor": "pyridine", "co-reactant": "H₂O [water]", "series": ["Selective deposition: each precursor, after pyridine, on two surfaces. The first is bare W(110), and the second is amorphous Si₃N₄ with 4.3 NH₂ and 4.3 NH per nm²", "Selective deposition: Hf(NMe₂)₄ [tetrakis(dimethylamido)hafnium], after each inhibitor, on two surfaces. The first is bare W(110), and the second is amorphous Si₃N₄ with 4.3 NH₂ and 4.3 NH per nm²", "Selective deposition: Hf(NMe₂)₄ [tetrakis(dimethylamido)hafnium], after pyridine, on two surfaces. The first is bare W(110), and the second is each member in turn"], "method": "Plane-wave PAW DFT, on periodic slabs. Learned potentials quenched any glass and proposed the poses and paths, and r²SCAN+rVV10 refined the lowest, so it gives the structures, bond lengths and charges. The other functionals' energies are single points on those structures, with hybrids only where the slab has a gap. A lower pose or path may exist, and only a few sorts of first reaction were searched. On a layer those were up to three sorts at what is left of the surface, and one attack on the inhibitor.", "known_errors": "Such calculations failed our test of whether they predict a measured selectivity. A kinetic rule, which we fixed beforehand, turned their energies into a call of growth on one surface, on the other, or with no selectivity. It was right for 22 of 50 published cases (44%), where always saying “no selectivity” is right for 25. Of the 25 selective cases it got 6 and had 3 backwards, and it called 9 of the other 25 selective. Where all the functionals agreed it was right for 19 of 38. On 24 further cases it got 11, as does that same guess. This tests the slabs, the energies and that rule together, and says nothing of any one energy's accuracy. The simpler comparisons of rates that are given here weren't tested themselves, and neither they nor the methods' agreement should be read as a forecast of whether or where a film grows. Each surface is one small, ideal patch, which is taken to stay as it is. A rate is that of the most reactive site that was found, however scarce, so a face with few such sites can seem as reactive as one with many. Steps, grain boundaries, dirt, later reactions, the precursor's decomposition in the gas and the growth of nuclei are left out, so a ratio of first steps' rates isn't a film's selectivity. This method's transition states missed our check against measurements: r²SCAN+rVV10 put 18 of 19, mostly of small molecules on silicon and metals, lower against the gas than experiments do, and was off by 0.38 eV on average (76% of their mean size, or 3.7 decades in a rate at 250 °C), and rev-vdW-DF2 by 0.30 eV (59%). A second check judged r²SCAN+rVV10's mean errors by pass marks that we fixed beforehand. Its measurements are mostly of small molecules, and its desorptions mostly of weakly bound ones, near 200 K. The 55 free-energy barriers to desorption from metals were 22% off, mostly too high, which passes, but is no better than guessing one value for all (rev-vdW-DF2 was 30% off, mostly too low, and misses). Without Au and Ag r²SCAN+rVV10's error is 32%, which would miss. The 31 on bare oxides and graphite were 18% off, which passes (rev-vdW-DF2 was 29% off, and misses). The 20 prefactors of desorption were 1.5 decades off, mostly too high, which only just passes, but is no better than guessing one value for all. The 16 free-energy barriers to a first reaction on metals were 26% off, mostly too low, which misses (rev-vdW-DF2 was 26% off, mostly too low, and misses). The 14 free-energy barriers to a layer's decomposition on metals were 51% off, mostly too high, which misses, and is no better than guessing one value for all (rev-vdW-DF2 was 50% off, and misses). The worst was four times too high, in a perfect layer that left its fragments no free site, and 3 more layers gave no value. The 10 chances that a precursor reacts at a collision were 4.2 decades off, too high in 8, which misses, and is no better than guessing one value for all (rev-vdW-DF2 was 4.0 decades off, too high in 8, and misses). About half of those references are our estimates from the dose that saturates a face, whereas the calculation is for its best site. The 12 chances that H₂ or CH₄ reacts at a collision with a metal were 1.6 decades off, too high in 12, which passes (rev-vdW-DF2 was 1.0 decades off, too high in 10, and passes). The 43 full layers' densities were 27% off, which misses. On metals the outcome was right for 42 of 43 molecules that react on heating, and 18 of 27 that leave whole, which misses. Another 5 of its slowest cases hadn't ended. No rate was checked for a precursor of Mo, Ru or Hf, on a native oxide, or for any precursor on a layer. The Si₃N₄ slab isn't in its lowest form. The values here count from the slab as it was prepared, unless they say otherwise.", "definitions": "Energies are electronic ones, in eV, with no zero-point term. A binding energy, a top and a reaction energy count from the surface and the molecule apart, and are negative where they lie lower. A reaction's top is its highest saddle, or what stands in for one, and its products may lie higher still. Its barrier is that top above the whole molecule's bound state, as it's given. No barrier was searched between that state and the gas or a path's start, so the desorption barrier is taken as the binding's size. A reaction's values are those of the site where its path was followed, and its product may lie lower at another. A table of the fastest reaction's rates takes each method's own fastest at each temperature. But on a layer each reaction's way in from the gas was followed too, and gives the top where it's the harder step. A layer's loss counts from the intact layer, with any co-reactant apart. It's that of one of the better-held molecules, so a weaker one may go sooner, and the last ones later. A method that has no value for it is given r²SCAN+rVV10's in the fates. Those and the uptakes are a freshly dosed layer's, before any co-reactant. A star marks what is bound to the surface, and ·H a molecule or ligand that has taken up a hydrogen.", "rates": {"about": "Rates are by transition-state theory, from each named method's energies on r²SCAN+rVV10's structures, with a value for each temperature. The spread is the range of the methods' logarithms. rev-vdW-DF2 and optB88-vdW are close kin, so their agreement shows little. Gases are ideal, with their translation, rigid rotation, symmetry number and spin. Calculated vibrations are r²SCAN+rVV10's harmonic ones, of the whole molecule and of the surface's light atoms that it engages. A small imaginary one counts as real, and any under 50 cm⁻¹ is raised to that. Estimated vibrations come from a rule of ours, which turns a gas's rigid motions into soft vibrations and is fitted to calculated ones, so their prefactors are only typical ones. On 919 calculated states, most of them outside that fit, it misses the free energy's thermal part by 12% on average (about 13-fold in a rate at 280 °C), and by far more with bulky ligands, so it's shifted to match a like calculated state where there is one. For a bulky precursor that is bonded or reacting on an insulator's layer, that shift instead comes from fits of ours to how tightly its structure is held, made on about 4,000 calculated states. With each face left out in turn, they miss those states' thermal part by 5% on average (about threefold in a rate at 250 °C). They're less sure in the most crowded states, and at a top that is no saddle. On a conductor's layer the same fits are used, and are less sure, since they were made on insulators. They're corrected there by half of their mean miss on the clean face, for that precursor or else for others. Every site is taken to cover 0.2 nm², to match the calculated one, to ignore its neighbours and to trap each molecule that strikes it while it's empty. Desorption follows from that by detailed balance. “At once” marks a constant over kT/h, about 10¹³ s⁻¹, where this theory fails and no spread is given. A reaction's rate is how fast an unreacted site is converted for good, if that were its only reaction. A product can fall back until its by-product leaves, or until a further step uses it up, which is assumed to take a second. Only the time that a site spends unreacted is counted, so a rate can exceed that step's. A layer's group that leaves as a molecule counts as lost only once it's in the gas. An H atom that splits off an arriving molecule on a metal is assumed not to return. The rate includes the wait for a molecule, so it can't exceed the collisions, and methods that all reach that limit may still differ on the barrier. Tunnelling, other conformers and a weakly bound molecule's free gliding are left out, so the spread isn't the whole error. These are single steps on an ideal face, and not rates of growth.", "celsius": [150, 250, 350], "pressures_Pa": {"precursor": 10, "inhibitor": 100, "co-reactant": 100}}, "surfaces": {"W(110)": {"is": "bare W(110)", "work_function_eV": {"r²SCAN+rVV10": 4.99}}, "Si₃N₄": {"is": "amorphous Si₃N₄ with 4.3 NH₂ and 4.3 NH per nm²", "note": "This is one patch of 1.2 nm² of one glass, whose sites differ from each other and from other patches'. Its top has tetrahedra that share an edge, which may be unusually reactive.", "slab's_band_edges_from_the_vacuum_eV": {"r²SCAN+rVV10": {"highest_filled": -4.53, "lowest_empty": -0.76}, "HSE06-D3(BJ)": {"highest_filled": -5.15, "lowest_empty": -0.75}}}}, "precursor_on_the_clean_surfaces": {"W(110)": {"cell": "1.13 nm², 64 atoms before the gas, 3×3 k-points and 510 eV", "whole_molecule": {"held_by": "3 bonds between its Hf and the face's W and 3 bonds between its N and the face's W", "shortest_distances_Å": {"its Hf to the face's W": 2.97, "its N to the face's W": 2.3}, "its_most_stretched_bond": "Hf–N, by 7%", "bader_charge_of_the_bound_molecule_e": -0.37, "binding_energy_eV": {"r²SCAN+rVV10": -4.02, "rev-vdW-DF2": -3.41, "optB88-vdW": -3.36, "spread": "0.66 eV (16%)"}, "vibrations": "calculated", "desorption": {"log10_prefactor_per_second_at_250_C": 23.8, "log10_rate_constant_per_second": {"r²SCAN+rVV10": [-23.7, -14.6, -8.5], "rev-vdW-DF2": [-16.6, -8.8, -3.6], "optB88-vdW": [-15.9, -8.3, -3.2], "spread": [7.8, 6.3, 5.3]}}}, "fastest_reaction_by_r²SCAN+rVV10_at_250_C": {"equation": "Hf(NMe₂)₄ → C₈H₂₃HfN₄* + H*, by C–H scission", "sort": "scission of one of its C–H bonds", "lengths_at_its_top_Å": {"C–H, parting": 1.48}, "bader_charge_of_the_gas's_atoms_at_its_end_e": -1.24, "barrier_eV": {"r²SCAN+rVV10": 0.4, "rev-vdW-DF2": 0.37, "optB88-vdW": 0.44, "spread": "0.07 eV (18%)"}, "top_eV": {"r²SCAN+rVV10": -3.62, "rev-vdW-DF2": -3.04, "optB88-vdW": -2.92, "spread": "0.70 eV (19%)"}, "reaction_energy_eV": {"r²SCAN+rVV10": -4.89, "rev-vdW-DF2": -4.13, "optB88-vdW": -3.96, "spread": "0.93 eV (19%)"}, "vibrations": "calculated", "log10_prefactor_per_second_at_250_C": 13.2}, "log10_rate_of_the_fastest_reaction_per_site_per_second": {"r²SCAN+rVV10": [4.1, 4.1, 4.0], "rev-vdW-DF2": [4.1, 4.1, 4.0], "optB88-vdW": [4.1, 4.1, 4.0], "spread": [0.0, 0.0, 0.0]}, "other_reactions": [{"equation": "Hf(NMe₂)₄ → Hf(NMe₂)₃* + NMe₂*", "doubts": ["Some of these results are doubtful; see the notes after them."], "r²SCAN+rVV10": {"top_eV": -3.58, "reaction_energy_eV": -4.24}, "notes_on_the_results": {"doubts": ["At 250 °C its product mostly falls back.", "One of its bonds parts where no saddle was located, so its saddle is that of another stage."]}}]}, "Si₃N₄": {"cell": "1.16 nm², 105 atoms before the gas, 1×1 k-points and 510 eV", "doubts": ["Some of these results are doubtful; see the notes after them."], "whole_molecule": {"held_by": "1 bond between its N and the face's Si and 2 bonds between its Hf and the face's N", "shortest_distances_Å": {"its N to the face's Si": 1.94, "its Hf to the face's N": 2.43}, "its_most_stretched_bond": "Hf–N, by 20%", "bader_charge_of_the_bound_molecule_e": -0.08, "binding_energy_eV": {"r²SCAN+rVV10": -1.25, "rev-vdW-DF2": -0.98, "optB88-vdW": -1.29, "HSE06-D3(BJ)": -1.34, "ωB97M-V": -1.46, "spread": "0.48 eV (38%)"}, "vibrations": "calculated", "desorption": {"log10_prefactor_per_second_at_250_C": 23.6, "log10_rate_constant_per_second": {"r²SCAN+rVV10": [10.5, 13.0, "at once"], "rev-vdW-DF2": ["at once", "at once", "at once"], "optB88-vdW": [9.9, 12.6, "at once"], "HSE06-D3(BJ)": [9.3, 12.1, "at once"], "ωB97M-V": [7.9, 10.9, 13.0]}}}, "fastest_reaction_by_r²SCAN+rVV10_at_250_C": {"equation": "N–H* + Hf(NMe₂)₄ → N–Hf(NMe₂)₃* + HNMe₂", "doubts": ["Some of these results are doubtful; see the notes after them."], "sort": "exchange of its NMe₂ with the face's N–H", "lengths_at_its_top_Å": {"N–H, parting": 1.32, "H–N, forming": 1.27, "Hf–N, forming": 2.56}, "barrier_eV": {"r²SCAN+rVV10": 0.34, "rev-vdW-DF2": 0.35, "optB88-vdW": 0.35, "HSE06-D3(BJ)": 0.41, "ωB97M-V": 0.47, "spread": "0.13 eV (38%)"}, "top_eV": {"r²SCAN+rVV10": -0.91, "rev-vdW-DF2": -0.63, "optB88-vdW": -0.94, "ωB97M-V": -0.99}, "reaction_energy_with_the_by_product_in_the_gas_eV": {"r²SCAN+rVV10": -0.33, "rev-vdW-DF2": -0.21, "optB88-vdW": -0.4, "HSE06-D3(BJ)": -0.52, "ωB97M-V": -0.39, "spread": "0.31 eV (94%)"}, "the_same_with_the_product_settled_to_a_lower_form_which_the_rates_do_not_use_eV": {"r²SCAN+rVV10": -1.11, "rev-vdW-DF2": -0.92, "optB88-vdW": -1.14, "HSE06-D3(BJ)": -1.28, "ωB97M-V": -1.27, "spread": "0.36 eV (32%)"}, "desorption_barrier_of_the_by_product_eV": {"r²SCAN+rVV10": 0.65, "rev-vdW-DF2": 0.51, "optB88-vdW": 0.64, "HSE06-D3(BJ)": 0.53, "ωB97M-V": 0.73, "spread": "0.22 eV (34%)"}, "vibrations": "calculated", "log10_prefactor_per_second_at_250_C": 13.1, "notes_on_the_results": {"doubts": ["A neighbouring proton served, and at the path's end its group hasn't got the reacting group's own in return.", "On its path the molecule comes near its periodic image, so the values include that contact."]}}, "log10_rate_of_the_fastest_reaction_per_site_per_second": {"r²SCAN+rVV10": [3.3, 1.8, 0.5], "rev-vdW-DF2": [0.6, -0.8, -1.7], "optB88-vdW": [3.8, 2.1, 0.8], "HSE06-D3(BJ)": [3.8, 2.1, 0.7], "ωB97M-V": [3.9, 2.6, 1.1], "spread": [3.3, 3.4, 2.8]}, "other_reactions": [{"equation": "Hf(NMe₂)₄ → HfC₈H₂₄N₄*, with new covalent bonds, with further changes of bonds", "doubts": ["Some of these results are doubtful; see the notes after them."], "r²SCAN+rVV10": {"top_eV": 0.07, "reaction_energy_eV": -2.14}, "notes_on_the_results": {"doubts": ["Bonds other than its own changed too, and the energies include that.", "Its reaction energy is that of a lower form of the product, to which no way was calculated."]}}], "notes_on_the_results": {"doubts": ["The bound molecule has a bond far longer than in the gas (Hf–N, by 20%), so it's only loosely called whole."]}}}, "inhibitor_on_the_clean_surfaces": {"W(110)": {"cell": "1.13 nm², 64 atoms before the gas, 3×3 k-points and 510 eV", "whole_molecule": {"held_by": "1 bond between its N and the face's W and 9 bonds between its C and the face's W", "shortest_distances_Å": {"its N to the face's W": 2.08, "its C to the face's W": 2.19}, "its_most_stretched_bond": "N–C, by 6%", "bader_charge_of_the_bound_molecule_e": -1.25, "binding_energy_eV": {"r²SCAN+rVV10": -3.34, "rev-vdW-DF2": -2.88, "optB88-vdW": -2.62, "spread": "0.72 eV (22%)"}, "vibrations": "calculated", "desorption": {"log10_prefactor_per_second_at_250_C": 18.5, "log10_rate_constant_per_second": {"r²SCAN+rVV10": [-21.6, -13.9, -8.7], "rev-vdW-DF2": [-16.1, -9.5, -5.0], "optB88-vdW": [-12.9, -6.9, -2.9], "spread": [8.7, 7.0]}}}, "fastest_reaction_by_r²SCAN+rVV10_at_250_C": {"equation": "pyridine → C₅H₄N* + H*, by C–H scission", "doubts": ["Some of these results are doubtful; see the notes after them."], "sort": "scission of one of its C–H bonds", "lengths_at_its_top_Å": {"C–H, parting": 1.65}, "bader_charge_of_the_gas's_atoms_at_its_end_e": -1.91, "barrier_eV": {"r²SCAN+rVV10": 0.79, "rev-vdW-DF2": 0.72, "optB88-vdW": 0.75, "spread": "0.07 eV (9%)"}, "top_eV": {"r²SCAN+rVV10": -2.56, "rev-vdW-DF2": -2.16, "optB88-vdW": -1.87, "spread": "0.69 eV (27%)"}, "reaction_energy_eV": {"r²SCAN+rVV10": -3.61, "rev-vdW-DF2": -3.11, "optB88-vdW": -2.83, "spread": "0.78 eV (22%)"}, "vibrations": "calculated", "log10_prefactor_per_second_at_250_C": 13.5, "notes_on_the_results": {"doubts": ["By r²SCAN+rVV10 at 250 °C its H could return within a second, so its rate holds only if that H is carried off."]}}, "log10_rate_of_the_fastest_reaction_per_site_per_second": {"r²SCAN+rVV10": [5.2, 5.4, 5.4], "rev-vdW-DF2": [5.4, 5.4, 5.4], "optB88-vdW": [5.3, 5.4, 5.4], "spread": [0.2, 0.0, 0.0]}}, "Si₃N₄": {"cell": "1.16 nm², 105 atoms before the gas, 1×1 k-points and 510 eV", "whole_molecule": {"held_by": "1 bond between its N and the face's Si", "shortest_distances_Å": {"its N to the face's Si": 2.22}, "bader_charge_of_the_bound_molecule_e": 0.0, "binding_energy_eV": {"r²SCAN+rVV10": -0.68, "rev-vdW-DF2": -0.63, "optB88-vdW": -0.75, "HSE06-D3(BJ)": -0.72, "ωB97M-V": -0.72, "spread": "0.12 eV (18%)"}, "vibrations": "calculated", "desorption": {"log10_prefactor_per_second_at_250_C": 17.0, "log10_rate_constant_per_second": {"r²SCAN+rVV10": [10.3, 11.6, 12.4], "rev-vdW-DF2": [10.9, 12.1, 12.9], "optB88-vdW": [9.5, 10.9, 11.9], "HSE06-D3(BJ)": [9.8, 11.2, 12.1], "ωB97M-V": [9.8, 11.2, 12.1], "spread": [1.4, 1.2, 1.0]}}}, "reactions": "None was found, of the sorts that are searched."}}, "inhibitor_layers": {"W(110)": {"form": "a layer of C₅H₄N from pyridine, held by N–W and C–W bonds (pyridine → C₅H₄N* + ½ H₂)", "molecules_in_the_cell": 7, "molecules_per_nm2": 4.7, "height_Å": 5.1, "bonds_to_the_face": {"N–W": {"for_each_molecule": 1.6, "mean_Å": 2.21}, "C–W": {"for_each_molecule": 2.1, "mean_Å": 2.31}}, "share_of_the_face_hidden_from_above": 0.95, "widest_opening_from_above_Å": 1.1, "widest_opening_with_one_missing_Å": 2.1, "energy_of_adding_the_first_eV": {"r²SCAN+rVV10": -2.52, "rev-vdW-DF2": -2.24, "optB88-vdW": -2.05, "spread": "0.47 eV (19%)"}, "loss_by_H₂O": {"equation": "C₅H₄N* + H₂O → pyridine + OH*", "doubts": ["Some of these results are doubtful; see the notes after them."], "reaction_energy_with_the_by_product_in_the_gas_eV": {"r²SCAN+rVV10": 0.37, "rev-vdW-DF2": 0.43, "optB88-vdW": 0.53, "spread": "0.16 eV (43%)"}, "vibrations": "calculated", "notes_on_the_results": {"doubts": ["Its path passes through a minimum at -1.53 eV in r²SCAN+rVV10, and its rate includes the wait there, with another state's vibrations standing in for that minimum's.", "The layer is crowded, in that its weakest molecule gains 1.6 eV less than a lone one in r²SCAN+rVV10. Any one molecule's loss can relieve that, so a fast loss may only thin the layer."]}}}, "Si₃N₄": {"no_layer": "No layer was built, since by r²SCAN+rVV10 the whole molecule leaves within a second even at 100 °C, and no reaction that was found would leave a lasting product within an hour at 1 kPa and up to 400 °C."}}, "precursor_on_a_full_layer": {"W(110)": {"cell": "1.48 nm², with 154 atoms in the slab and its layer, 2×2 k-points and a cutoff of 510 eV", "whole_molecule": {"held_by": "no bond or hydrogen bond, going by distances", "shortest_distances_Å": {"its H to an inhibitor's H": 2.14}, "height_of_its_Hf_above_the_undisturbed_layer's_highest_heavy_atom_Å": 3.8, "bader_charge_of_the_bound_molecule_e": 0.01, "binding_energy_eV": {"r²SCAN+rVV10": -0.69, "rev-vdW-DF2": -0.58, "optB88-vdW": -0.85, "spread": "0.27 eV (39%)"}, "vibrations": "estimated", "desorption": {"log10_rate_constant_per_second": {"r²SCAN+rVV10": [12.2, "at once", "at once"], "rev-vdW-DF2": ["at once", "at once", "at once"], "optB88-vdW": [10.4, 12.0, "at once"]}}}, "fastest_reaction_by_r²SCAN+rVV10_at_250_C": {"equation": "Hf(NMe₂)₄ → C₈H₂₃HfN₄* + H*, by C–H scission", "doubts": ["Some of these results are doubtful; see the notes after them."], "sort": "scission of one of its C–H bonds", "lengths_at_its_top_Å": {"C–H, parting": 1.66}, "barrier_eV": {"r²SCAN+rVV10": 2.18, "rev-vdW-DF2": 2.34, "optB88-vdW": 2.39, "spread": "0.21 eV (10%)"}, "top_eV": {"r²SCAN+rVV10": 1.49, "rev-vdW-DF2": 1.77, "optB88-vdW": 1.54, "spread": "0.28 eV (19%)"}, "reaction_energy_eV": {"r²SCAN+rVV10": 0.72, "rev-vdW-DF2": 0.92, "optB88-vdW": 0.67, "spread": "0.25 eV (35%)"}, "vibrations": "estimated", "log10_prefactor_per_second_at_250_C": 9.1, "notes_on_the_results": {"doubts": ["By r²SCAN+rVV10 at 250 °C its H could return within a second, so its rate holds only if that H is carried off.", "The search moved inhibitors by up to 1.6 Å across the face, and the energies include that. No barrier to those moves was calculated, so the layer may block more than this shows."]}}, "log10_rate_of_the_fastest_reaction_per_site_per_second": {"r²SCAN+rVV10": [-22.7, -19.6, -17.4], "rev-vdW-DF2": [-26.0, -22.3, -19.6], "optB88-vdW": [-23.4, -20.1, -17.8], "spread": [3.3, 2.7, 2.2]}, "other_reactions": [{"equation": "Hf(NMe₂)₄ → Hf(NMe₂)₃* + NMe₂*", "doubts": ["Its way in between the inhibitors wasn't followed all the way from the gas, and may have a higher point.", "Some of these results are doubtful; see the notes after them."], "r²SCAN+rVV10": {"top_eV": 2.4, "reaction_energy_eV": 1.28}, "notes_on_the_results": {"doubts": ["Its saddle wasn't followed down to the reactants and the products.", "The search moved inhibitors by up to 2.4 Å across the face, and the energies include that. No barrier to those moves was calculated, so the layer may block more than this shows."]}}]}}, "precursor_on_a_layer_with_one_molecule_missing": {"W(110)": {"cell": "1.48 nm², with 144 atoms in the slab and its layer, 2×2 k-points and a cutoff of 510 eV", "doubts": ["Some of these results are doubtful; see the notes after them."], "whole_molecule": {"held_by": "no bond or hydrogen bond, going by distances", "shortest_distances_Å": {"its H to an inhibitor's H": 2.19}, "height_of_its_Hf_above_the_undisturbed_layer's_highest_heavy_atom_Å": 2.6, "bader_charge_of_the_bound_molecule_e": 0.0, "binding_energy_eV": {"r²SCAN+rVV10": -0.77, "rev-vdW-DF2": -0.63, "optB88-vdW": -0.97, "spread": "0.34 eV (44%)"}, "vibrations": "estimated", "desorption": {"log10_prefactor_per_second_at_250_C": 19.1, "log10_rate_constant_per_second": {"r²SCAN+rVV10": [11.2, 12.7, "at once"], "rev-vdW-DF2": [12.9, "at once", "at once"], "optB88-vdW": [8.9, 10.9, 12.2], "spread": [4.0, null, null]}}}, "fastest_reaction_by_r²SCAN+rVV10_at_250_C": {"equation": "Hf(NMe₂)₄ → C₈H₂₃HfN₄* + H*, by C–H scission", "doubts": ["Some of these results are doubtful; see the notes after them."], "sort": "scission of one of its C–H bonds", "lengths_at_its_top_Å": {"C–H, parting": 1.66}, "vibrations": "estimated", "log10_prefactor_per_second_at_250_C": 10.0, "notes_on_the_results": {"doubts": ["By r²SCAN+rVV10 at 250 °C its H could return within a second, so its rate holds only if that H is carried off.", "The search moved inhibitors by up to 3.1 Å across the face, and the energies include that. No barrier to those moves was calculated, so the layer may block more than this shows."]}}, "other_reactions": [{"equation": "Hf(NMe₂)₄ → Hf(NMe₂)₃* + NMe₂*", "doubts": ["Some of these results are doubtful; see the notes after them."], "notes_on_the_results": {"doubts": ["The search took the layer to a lower form. Relaxed alone in r²SCAN+rVV10, it lies 0.18 eV lower for the reaction's top, and that energy counts from it. No barrier to the layer's change was calculated.", "The search moved inhibitors by up to 2.2 Å across the face, and the energies include that. No barrier to those moves was calculated, so the layer may block more than this shows."]}}], "notes_on_the_results": {"doubts": ["The search took the layer to a lower form. Relaxed alone in r²SCAN+rVV10, it lies 0.38 eV lower for the bound precursor, and that energy counts from it. No barrier to the layer's change was calculated."]}}}, "comparison": {"about": "These are calculated steps on ideal slabs, and no forecast of whether or where a film grows, even where the methods agree. A rule that we built on such steps called 22 of 50 published cases of selective deposition rightly (44%), where always saying “no selectivity” gets 25. What follows comes from the same states as the rates above. The precursor's uptake is how often an empty site gains it for at least a second. Where the bound molecule stays that long, every collision is assumed to count, less any that a calculated saddle before that state turns back. Otherwise it's the collisions times the chance of its likeliest reaction that leaves its central atom there. It has a range where a product can fall back or carry that atom off, or where the whole molecule, if it ignored its neighbours, would fill most sites but leaves within a second, as the further step that uses that state up takes a second or no time. Where r²SCAN+rVV10 has a by-product leave within that second, its calculated exit is the further step, and gives no range. By our own criterion the inhibitor stays where a lone molecule takes the layer's form within 100 s at 100 Pa, and then can't return to the gas within a second. A form that loses an H to a metal, or an acidic one to a bare metallic nitride's N or a metal's adsorbed O (whose hop to the metal is assumed), stays instead unless it's over 0.2 eV uphill in free energy, with that H adsorbed or gone as H₂ at 0.1 Pa, and always where we lack the H's energy. The layer is then taken to be complete, unless heat removes one of its molecules, or takes one over the top of a scission on a metal (other than a β hydrogen's), within a second, which may only thin it, and the precursor then has no rate. Nor has it where a form that wouldn't last crosses such a top, or loses one of two fragments other than H, sooner than it returns to the gas. Otherwise, where no form stays the surface is taken to be clean, though a few molecules may still break there, and where only another form does, whose layer wasn't calculated, the precursor has no rate. A layer is full by our own cut-off on what a further molecule gains, and a missing molecule's site is as it was before the inhibitor came. Further bonds, cross-links and reactions of a molecule's leftover ligands are left out, and only a few sorts of loss were searched. A form that has given off a by-product is assumed not to return, though on a hydroxylated oxide it might, by taking a neighbouring OH's proton.", "the_inhibitor's_fate": {"W(110)": {"note": "These leave out its decomposition, which has no calculated rate.", "r²SCAN+rVV10": ["stays unless it decomposes", "stays unless it decomposes", "stays unless it decomposes"], "rev-vdW-DF2": ["stays unless it decomposes", "stays unless it decomposes", "stays unless it decomposes"], "optB88-vdW": ["stays unless it decomposes", "stays unless it decomposes", "stays unless it decomposes"]}, "Si₃N₄": {"r²SCAN+rVV10": ["doesn't stay", "doesn't stay", "doesn't stay"], "rev-vdW-DF2": ["doesn't stay", "doesn't stay", "doesn't stay"], "optB88-vdW": ["doesn't stay", "doesn't stay", "doesn't stay"], "HSE06-D3(BJ)": ["doesn't stay", "doesn't stay", "doesn't stay"], "ωB97M-V": ["doesn't stay", "doesn't stay", "doesn't stay"]}}, "log10_of_the_precursor's_uptake_on_W(110)_over_that_on_Si₃N₄": {"without the inhibitor": {"r²SCAN+rVV10": [0.8, 2.3, 3.5], "rev-vdW-DF2": [3.5, 4.9], "optB88-vdW": [0.3, 1.9, 3.3]}}, "at_250_C": {"the inhibitor": "By r²SCAN+rVV10, on W(110) the inhibitor stays unless it decomposes, and on Si₃N₄ it doesn't stay. On W(110) H₂O removes a better-held molecule of the layer in about 10^1 s (C₅H₄N* + H₂O → pyridine + OH*, +0.4 eV), which may only thin it, as it's crowded. What that leaves can differ from the calculated gap. On W(110) no rate is given for the layer's loss by heat.", "without the inhibitor": "By r²SCAN+rVV10, on W(110) the precursor binds by 4.0 eV and stays, and is assumed to be taken up at every collision, which is an upper limit, as any barrier on its way in is left out. On Si₃N₄ the precursor is taken up by reacting (N–H* + Hf(NMe₂)₄ → N–Hf(NMe₂)₃* + HNMe₂), at about 10^2 s⁻¹. Its calculated uptake is at least tenfold faster on W(110) by all 3 methods. It's over 1 s⁻¹ on both by r²SCAN+rVV10 and optB88-vdW."}}, "run_times": {"about": "Measured hours of all the calculations that this pair draws on, most of which other records share. A card is a GPU.", "programs": ["dft", "dft", "PET-MAD-S 1.6.0", "simple-dftd3 1.7"], "r²SCAN+rVV10": {"core_hours": 1003.52}, "rev-vdW-DF2": {"core_hours": 152.32}, "optB88-vdW": {"core_hours": 146.58}, "HSE06-D3(BJ)": {"core_hours": 0.08, "card_hours": 0.06}, "ωB97M-V": {"core_hours": 0.22, "card_hours": 0.11}, "searches, and other runs": {"core_hours": 347.69, "card_hours": 0.18}}}